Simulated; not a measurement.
{"formula": "Sb3SeS3", "space_group": "P-1", "property": "Seebeck coefficient against doping and temperature", "of": {"carriers": "electrons"}, "method": {"name": "Boltzmann equation at a constant relaxation time, on r²SCAN's bands with spin–orbit coupling and without rVV10", "program": "The DFT code and BoltzTraP2 26.3.1", "known_error": "In our tests on six undoped semimetals at 300 K, it had the wrong sign in four, and missed the measured coefficients by 9 to 177 μV/K. In later tests with the DFT code on ScAs and WSi₂, whose bands overlap by over 1 eV, it had the right signs, and missed their small coefficients by up to 7 μV/K. Our only test on a doped crystal whose bands overlap by over 0.1 eV in r²SCAN was Cu₃SbSe₄, which is really a semiconductor, and there it missed measured coefficients by up to 340 μV/K. Our checks add no k-points between the lines that a note describes, so a value can occasionally be off by several times what they show, above all where many bands cross near an edge, as in a supercell."}, "notes": ["Each mass is that of one parabolic band with as many electrons and the same conductivity or Seebeck coefficient. Those are of the electrons alone, and count the undoped crystal's own among them. The Seebeck mass is null where no such band was found.", "While one sign of carrier conducts, the coefficient depends on how the relaxation time changes with energy, and not on its length. The second set of values has scattering in proportion to the density of states, which in doped crystals missed measurements by more, nearly always falling short, and sometimes had the wrong sign. Among undoped semimetals it had the measured sign in CoSi, NbP, NbAs, TaAs and ScAs, but on r²SCAN's bands not in Fe₂VAl.", "Doping only moves the Fermi level in the static crystal's bands, which is crude at 10²¹ per cm³. Phonon drag and polarons are left out, and whether the crystal can be so doped or so heated isn't calculated."], "caution": "Some of these results are doubtful; see the notes after them.", "values": {"net_doping_per_cm3": [1e+18, 1e+19, 1e+20, 1e+21], "seebeck_coefficient_microvolt_per_K": {"300 K": [-1, -1, -1, 0], "600 K": [-3, -3, -2, 1], "900 K": [-5, -5, -4, 2]}, "seebeck_coefficient_with_scattering_by_density_of_states_microvolt_per_K": {"300 K": [-1, -2, -2, -8], "600 K": [-10, -10, -11, -11], "900 K": [-16, -16, -16, -9]}, "seebeck_coefficient_by_axis_microvolt_per_K": {"best conducting": {"300 K": [-4, -4, -4, -1], "600 K": [-8, -8, -7, -1], "900 K": [-11, -11, -10, -1]}, "second": {"300 K": [29, 29, 31, 21], "600 K": [50, 50, 53, 49], "900 K": [62, 62, 65, 65]}, "third": {"300 K": [21, 21, 24, 15], "600 K": [37, 38, 41, 36], "900 K": [45, 45, 48, 45]}}, "conductivity_over_relaxation_time_1e18_per_ohm_m_s": {"300 K": [130, 130, 130, 130], "600 K": [130, 130, 130, 130], "900 K": [120, 120, 130, 130]}, "conductivity_over_relaxation_time_by_axis_1e18_per_ohm_m_s": {"best conducting": {"300 K": [350, 350, 350, 370], "600 K": [340, 340, 350, 360], "900 K": [340, 340, 340, 360]}, "second": {"300 K": [24, 24, 23, 10], "600 K": [24, 24, 23, 11], "900 K": [24, 24, 23, 13]}, "third": {"300 K": [11, 11, 10, 5.0], "600 K": [11, 11, 10, 5.6], "900 K": [10, 10, 9.9, 6.3]}}, "undoped_seebeck_coefficient_microvolt_per_K": {"300 K": -1, "600 K": -3, "900 K": -5}, "undoped_seebeck_coefficient_with_scattering_by_density_of_states_microvolt_per_K": {"300 K": -1, "600 K": -10, "900 K": -16}, "undoped_seebeck_coefficient_by_axis_microvolt_per_K": {"best conducting": {"300 K": -4, "600 K": -8, "900 K": -11}, "second": {"300 K": 28, "600 K": 50, "900 K": 62}, "third": {"300 K": 21, "600 K": 37, "900 K": 45}}, "undoped_conductivity_over_relaxation_time_1e18_per_ohm_m_s": {"300 K": 130, "600 K": 130, "900 K": 120}, "undoped_conductivity_over_relaxation_time_by_axis_1e18_per_ohm_m_s": {"best conducting": {"300 K": 350, "600 K": 340, "900 K": 340}, "second": {"300 K": 24, "600 K": 24, "900 K": 24}, "third": {"300 K": 11, "600 K": 11, "900 K": 10}}, "undoped_carriers_of_each_sign_per_cm3": {"300 K": 2.2e+21, "600 K": 2.2e+21, "900 K": 2.2e+21}, "fermi_level_above_the_conduction_band_bottom_eV": {"300 K": [0.81, 0.82, 0.83, 1.0], "600 K": [0.82, 0.82, 0.83, 1.0], "900 K": [0.82, 0.82, 0.83, 1.0]}, "conductivity_mass_in_electron_masses": {"300 K": [1.1, 1.1, 1.1, 1.3], "600 K": [1.1, 1.1, 1.1, 1.3], "900 K": [1.1, 1.1, 1.1, 1.3]}, "seebeck_mass_in_electron_masses": {"300 K": [null, null, null, null], "600 K": [0.22, 0.22, 0.2, null], "900 K": [0.24, 0.24, 0.23, 0.1]}, "highest_power_factor_over_relaxation_time_1e10_W_per_m_K2_s": {"300 K": null, "600 K": 0.092, "900 K": 0.28}, "doping_at_that_power_factor_per_cm3": {"300 K": null, "600 K": 1e+17, "900 K": 1e+17}, "seebeck_coefficient_at_that_power_factor_microvolt_per_K": {"300 K": null, "600 K": -3, "900 K": -5}, "overlap_of_these_bands_eV": 1.74}, "structure": {"cell": {"a": 6.264, "b": 7.832, "c": 8.248, "alpha": 88.68, "beta": 88.69, "gamma": 73.18}, "sites": [["Sb", "2i", 0.2327, 0.3054, 0.1444], ["Sb", "2i", 0.2638, 0.3205, 0.6832], ["Sb", "2i", 0.2583, 0.8072, 0.1735], ["Se", "2i", 0.2084, 0.0671, 0.3726], ["S", "2i", 0.1848, 0.5876, 0.368], ["S", "2i", 0.1859, 0.5831, 0.8612], ["S", "2i", 0.2046, 0.1036, 0.8916]], "relaxed_in": "r²SCAN+rVV10", "starting_structure": "a calculated one from the Alexandria database"}, "ground_state": {"method": "r²SCAN+rVV10", "program": "dft", "energy_above_hull_meV_per_atom": 97, "magnetic_order": "none"}, "notes_on_the_results": {"notes": ["The undoped crystal's own electrons and holes change the coefficient by 10 μV/K or more up to 10²¹ per cm³ at 300 K, up to 10²¹ at 600 K and up to 10²¹ at 900 K, and the second set's often at heavier doping and lower temperature too. Those values, of which some even have their sign reversed, hang on the overlap, and on giving electrons and holes the same relaxation time. r²SCAN can close a real gap. HSE06 gives these bands no gap.", "The bands have an overlap of 1.74 eV, against an overlap of 1.75 eV without spin–orbit coupling. A narrow gap or an overlap can change much with the method, and these results with it.", "Within 0.3 eV of their bottom, the conduction bands have minima at the zone-boundary point k = (0.5, 0.5, 0) (one valley) and at the zone-boundary point k = (0.5, 0, 0.5) (one valley, 0.28 eV higher). Here k is in the reciprocal axes of the conventional cell. Valleys with a barrier of under 15 meV between them count as one. Where two bands cross, the interpolation can make the crossing look like a valley.", "The sums count the calculated bands' states within 1.2 eV of the band edges, with BoltzTraP2's limit on the Fermi function's argument (fd._FD_XMAX) set to 60. For the second set, our script finds the mean squared velocity at each energy in bins of 0.005 meV, on up to eight randomly shifted k-meshes.", "BoltzTraP2 interpolated the bands from 1,716 k-points that symmetry leaves distinct, and misses further points in and around the overlap by about 1 meV. The crystal's lattice planes lie up to 8.2 Å apart, so each k-point near a band edge was put on a line of 16 across the zone, at right angles to those planes. As a check, the sums were repeated with lines of half as many, and with a Fourier series that is smoother from one line to the next, and on a coarser mesh of the interpolated bands, each time with other random shifts. That changes the given tables of Seebeck coefficients and conductivities by 1% or less, with a coefficient's size taken as at least 86 μV/K and at most 500. Any that it changes by over 5%, or doesn't give, is null, as is an axis's coefficient wherever its conductivity is. So is any mass or power factor that rests on one, or itself changes by over 10%, or whose best doping isn't settled.", "If the real crystal has a gap, even HSE06 may leave it too narrow or closed, since the structure was relaxed without one, which can move the bonds that set it.", "The undoped values hang on the overlap, and the coefficient above all on the assumption that electrons and holes have the same relaxation time.", "The values without an axis are for grains of all orientations side by side. In so low a symmetry the axes are the conductivity's principal ones, which are found anew at each doping and temperature. It can conduct under 5% as well along the second and along the third as it does at best, so the coefficient there is of little use, and a few carriers of the other sign can set it.", "The highest power factor is sought among the dopings of 10¹⁷ to 10²¹ per cm³ that give the coefficient the carriers' own sign, and leave the Fermi level within 0.5 eV of the overlap. At 600 and 900 K it is still rising at one of those limits. At 600 and 900 K its coefficient is under 100 μV/K in size, so the carriers' own conduction of heat would leave a poor thermoelectric."]}, "run_times": {"this_property": ["r²SCAN single point (14 atoms, 24 k-points): 12 s on 4 vCPUs (AMD EPYC).", "r²SCAN single point (14 atoms, 240 k-points): 22 s on 16 vCPUs (AMD EPYC).", "r²SCAN single point with band energies (14 atoms, 120 k-points, bands at 322 k-points): 26 s on 16 vCPUs (AMD EPYC).", "r²SCAN+SOC single point with band energies, 5 runs (14 atoms, 144 k-points): from 91 s (bands at 61 k-points) to 4.2 min (bands at 144 k-points) on 16 vCPUs (Intel Xeon), summing to 13 min.", "r²SCAN+SOC single point with band energies, 5 runs (14 atoms, 144 k-points, bands at 225 k-points): 2.7 to 6.6 min each on 16 vCPUs (Intel Xeon), summing to 18 min.", "BoltzTraP2, band interpolation and Boltzmann transport, 4 runs (14 atoms, 13 bands): from 33 s to 66 s (both of those: 1,716 irreducible k-points) on 4 vCPUs (AMD EPYC), summing to 3.0 min.", "BoltzTraP2, band interpolation and search for valleys (14 atoms, 13 bands, 597 irreducible k-points): 5 s on 4 vCPUs (AMD EPYC).", "Together these used 8.8 vCPU-hours."]}}